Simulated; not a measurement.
{"subject": "Segregation of C in place of Si to the coincidence interface of Si-terminated CoSi2(111) with β-Si3N4(0001)", "series": ["Guests in place of Si at the coincidence interface of Si-terminated CoSi2(111) with β-Si3N4(0001), in which the guest changes", "C in place of Si at the interfaces of CoSi2 (fluorite), in which the other material or the faces that meet changes"], "method": "Plane-wave PAW r²SCAN, at a cutoff of 510 eV, with no spin–orbit coupling, zero-point energy or entropy. The periodic cell has 116 sites and one guest for every 0.49 nm² of the interface, 7.5 Å from its images. Its size is fixed, and its second interface, whose atoms are held, is 15.3 Å away across the CoSi2. The learned potential PET-MAD proposed forms at the interface from 36 starts. r²SCAN relaxed 4 of those forms, mostly the likeliest to be lowest. The perfect crystal, in a cell of 96 sites, was searched likewise. Throughout, the perfect crystal included, the guest replaces one Si atom. It may prefer another sort of site, which isn't compared here. A guest beside a vacancy wasn't tried, and a large one may lie lower there. Nor was it tried on the sites of the Si3N4 or inside that, where it may lie lower. Relaxations ran to 0.015 eV/Å, looser than the program's default, on 6 k-points with a Gaussian smearing of 0.25 eV. Each energy is a single point on 42 k-points, at a smearing of 0.15 eV, with a search for lower electronic states, extrapolated to no smearing. In those the program solves a few k-points and interpolates to the rest, which isn't its default, and the search's trials take a coarser mesh. The other cells' meshes are about as dense. The other methods are such single points on r²SCAN's lowest structures, scaled to their own volume of CoSi2: PBEsol (480 eV, lengths × 0.9993) and RPBE (480 eV, lengths × 1.0144). Neighbours are an element's atoms up to 1.25 times as far as its nearest. A segregation energy is a form's energy less that of the guest's lowest form in the perfect crystal, so a negative one means that the interface binds it. Whether the guest would dissolve or precipitate isn't tested.", "known_errors": "In our tests on 6 cases at interfaces, twice the area moved the lowest segregation energy by 0.04 eV on average (8% of the mean size, and at most 0.11 eV), and the change in the work of separation by 0.07 eV on average (8% of the mean size, and at most 0.18 eV). Harder searches on other potentials found a form over 0.05 eV lower, in the bulk or at the interface, in none of 20 random cases, and on the faces in 4 of 20. None of those tests had a compound wire or SiO2. ", "lab_check": "Too few measurements could be compared to pass or fail our segregation energies at interfaces. Against the only one, a loosely measured enthalpy at Al's interface with Al₂O₃, r²SCAN bound the guest too weakly, by 57% of the measured size.", "clean_interface": {"method": "r²SCAN", "surface_cells_of_wire_and_partner": [4, 1], "angle_between_their_shortest_lattice_vectors_deg": 0.0, "wire_strain_percent": 0, "partner_principal_strains_percent": [-1.2, -1.2], "wire_thickness_A": 15.3, "partner_thickness_A": 11.9, "wire_atoms_in_a_full_layer": 12, "wire_atoms_added_at_the_interface": 0, "wires_outer_layers": [{"atoms": 12, "spacing_from_the_partners_first_layer_A": 2.38}], "pairs_across_the_interface": {"Co-N": {"shortest_A": 2.93}, "Co-Si": {"shortest_A": 2.3, "within_2.84_A": {"pairs_per_nm2": 6.1, "mean_A": 2.3}}, "Si-N": {"shortest_A": 1.77, "within_2.18_A": {"pairs_per_nm2": 8.2, "mean_A": 1.8}}, "Si-Si": {"shortest_A": 2.6, "within_2.66_A": {"pairs_per_nm2": 6.1, "mean_A": 2.6}}}, "a_layer_of_the_wire": "It has 3 planes, over which its values are means. The outermost plane is 1.64 Å from the partner's first layer.", "work_of_separation_J_m2": 3.08, "work_of_parting_one_layer_within_the_wire_J_m2": 3.13, "found_by": "learned potentials' searches over translations and the number of the wire's formula units, with the lowest forms relaxed in r²SCAN. The orientation and termination were chosen, and the interface was kept sharp."}, "doubts": ["Some of these results are doubtful; see the notes after them."], "in_the_perfect_crystal": [{"form": "in place of Si", "r²SCAN": {"site_without_the_guest": {"neighbours": "4 Co at a mean 2.30 Å and 6 Si at a mean 2.66 Å", "Voronoi_volume_A3": 13.5}, "guest_off_that_site_A": 0.5, "guest_to_neighbours_A": {"Co": [1.9, 1.95, 1.96, 1.96], "Si": [2.38, 2.38, 2.39]}, "guest_Voronoi_volume_A3": 10.0, "largest_move_of_the_host_A": 0.6, "guest_Bader_charge_e": -0.94}}], "at_the_interface": [{"form": "in place of Si, 2.3 Å from the plane", "such_places_per_nm2": 6.13, "r²SCAN": {"site_without_the_guest": {"neighbours": "4 Co at a mean 2.31 Å and 6 Si at a mean 2.65 Å", "Voronoi_volume_A3": 13.2}, "guest_off_that_site_A": 0.55, "guest_to_neighbours_A": {"Co": [1.93, 2.03, 2.07, 2.09], "Si": [2.11, 2.14, 2.25]}, "guest_Voronoi_volume_A3": 9.4, "largest_move_of_the_host_A": 0.78, "guest_Bader_charge_e": -1.41, "segregation_energy_eV": -0.88}}, {"form": "off its site, 0.8 Å from the plane, with one Si site (the tightest) left empty 2.4 Å away", "such_places_per_nm2": 2.04, "r²SCAN": {"site_without_the_guest": {"neighbours": "1 N at a mean 1.86 Å, 3 Co at a mean 2.24 Å and 6 Si at a mean 2.55 Å", "Voronoi_volume_A3": 11.5}, "guest_off_that_site_A": 2.4, "guest_to_neighbours_A": {"Si": [1.83, 1.89, 1.9], "Co": [1.93, 2.23]}, "guest_Voronoi_volume_A3": 9.8, "largest_move_of_the_host_A": 0.76, "guest_Bader_charge_e": -2.45, "segregation_energy_eV": -0.65}}, {"form": "in place of Si, 0.7 Å from the plane", "such_places_per_nm2": 6.13, "r²SCAN": {"site_without_the_guest": {"neighbours": "1 N at a mean 1.77 Å and 3 Co at a mean 2.32 Å", "Voronoi_volume_A3": 13.2}, "guest_off_that_site_A": 0.32, "guest_to_neighbours_A": {"N": [1.46], "Co": [1.92, 2.07, 2.14]}, "guest_Voronoi_volume_A3": 9.8, "largest_move_of_the_host_A": 0.64, "guest_Bader_charge_e": -0.37, "segregation_energy_eV": 0.26}}, {"form": "in place of Si, 1.6 Å from the plane (the roomiest site)", "such_places_per_nm2": 2.04, "r²SCAN": {"site_without_the_guest": {"neighbours": "4 Co at a mean 2.31 Å and 6 Si at a mean 2.66 Å", "Voronoi_volume_A3": 13.6}, "guest_off_that_site_A": 0.64, "guest_to_neighbours_A": {"Co": [1.85, 2.0, 2.0, 2.0], "Si": [2.47, 2.48, 2.49]}, "guest_Voronoi_volume_A3": 10.6, "largest_move_of_the_host_A": 1.14, "guest_Bader_charge_e": -0.92, "segregation_energy_eV": 0.28}}], "lowest_form": {"segregation_energy_eV": {"r²SCAN": -0.88, "PBEsol": -0.81, "RPBE": -0.68}, "agreement": "The methods agree on the sign. In r²SCAN, PBEsol and RPBE the interface binds the guest. They span 0.20 eV, or 23% of the largest."}, "cohesion": {"method": "The cell is parted between its two materials by 13 Å of vacuum, with a dipole correction, and relaxed. The change in the work of separation is the guest's energy on the faces less that in its lowest form at the interface (Rice and Wang's measure), so a positive one strengthens it and a negative one embrittles it. This is ideal brittle parting, with no plasticity, and it matters only as far as the guest gathers there. r²SCAN relaxed 6 of the potential's forms on the faces. The two materials stay joined at the cell's second interface.", "lab_check": "This sort missed its lab check, of the sign of a guest's effect on adhesion. With the guest in the lowest form that counted on either face, r²SCAN (in some cases r²SCAN+rVV10) had the right sign in 12 of 13 cases where it lowers a measured adhesion, and in 6 of 11 where it raises one (3 of 11 before we found values on oxides' faces unsound, and stopped counting them). With the guest kept on the wire's face those were 9 of 13 and 9 of 11. Most of the measurements are loose, and a bare face can be far more reactive than a real one.", "doubts": ["Some of these results are doubtful; see the notes after them."], "with_the_guest_on_the_face_of_the_wire": {"form": "in place of Si, 0.3 Å beneath the outermost plane of the face of CoSi2", "r²SCAN": {"site_without_the_guest": {"neighbours": "3 Co at a mean 2.27 Å and 3 Si at a mean 2.61 Å"}, "guest_off_that_site_A": 0.69, "guest_to_neighbours_A": {"Co": [1.79, 1.79], "Si": [2.02]}, "largest_move_of_the_host_A": 0.19, "guest_Bader_charge_e": -1.03, "change_in_work_function_eV": -0.03, "segregation_energy_eV": -0.65}, "change_in_work_of_separation_eV_per_guest": {"r²SCAN": 0.23, "PBEsol": 0.36, "RPBE": 0.11}, "at_this_coverage": {"r²SCAN": {"J_m2": 0.08, "percent_of_the_clean_work": 2.4}}, "agreement": "The methods agree on the sign. In r²SCAN, PBEsol and RPBE it raises the work of this parting, which may not be the easiest. They span 0.25 eV, or 69% of the largest."}, "with_the_guest_on_the_face_of_the_other_material": "No form there counted, so there's no value, though that parting may be the easier one.", "notes_on_the_results": {"doubts": ["So its faces are metastable, and the value of a guest that disturbs them is unsure by up to about 0.8 eV."]}}, "structure": {"about": "The lowest form at the interface, relaxed in r²SCAN, in Å, from the guest outwards. The interface is normal to z.", "cell": [[7.517, 0.0, 0.0], [-3.759, 6.51, 0.0], [3.759, -2.17, 27.273]], "atoms": "C 0.00 0.00 0.00; Co -1.89 -0.35 0.21; Co 1.71 -0.90 0.64; Co -0.75 1.86 0.50; Co -0.59 0.37 -1.97; Si 1.37 1.31 0.93; Si -0.36 -1.67 1.28; Si 1.36 -0.76 -1.63; N -0.10 -1.13 2.95; Si -0.62 2.62 -1.73; Si -2.54 -0.73 -1.87; Si 1.50 -0.51 2.85; Si 1.34 -3.03 -0.12; N 1.31 1.30 2.82; Si -2.72 1.40 1.40; Si 3.36 0.37 -0.22; Si -0.34 2.01 2.84; Si 1.23 1.43 -3.16; Si -0.59 -1.79 -3.18; Co 1.28 -2.88 -2.46; Co 3.15 0.39 -2.50; Si 3.29 -2.26 1.27; Si -2.44 1.45 -3.21; Si -0.60 0.35 -4.66; N -3.40 1.32 3.01; N -1.05 1.53 4.37; Si -0.90 -1.56 4.39; Si 3.12 -1.79 -3.30; N 2.29 -0.87 4.36; N -2.46 -0.87 4.38; Si -2.61 0.82 4.43; Co -4.43 2.70 0.61; Si -4.38 2.55 -1.72; N 3.64 -2.79 2.92; N -1.07 -3.27 4.37; Si 5.10 -2.68 -0.19; Co 1.25 1.40 -5.48; Co -0.60 -1.80 -5.48; N -0.07 -1.10 5.84; Si 3.68 -1.87 4.38; Si -4.74 2.38 2.85; Si 1.50 -0.40 5.83; N 1.31 1.31 5.81; Si -0.26 1.99 5.84; Co -2.46 1.41 -5.50; Co 4.99 -2.87 -2.46; Si -2.48 3.59 -4.78; Si -4.36 0.34 -4.80; Si 1.29 -0.75 -6.32; Co 3.16 -1.84 -5.57; Si -0.60 2.49 -6.33; Si -2.48 -0.75 -6.32; Si 2.69 2.33 5.84; N -3.43 1.33 5.87; N 3.66 -2.80 5.84; Si -0.87 -1.53 7.32; N -1.07 1.56 7.31; N 2.29 -0.87 7.30; N -2.45 -0.85 7.32; Si -2.65 0.85 7.34; Si 1.28 1.39 -7.82; Si -0.57 -1.83 -7.81; Si -4.37 2.51 -6.28; N -1.05 -3.24 7.30; Si -2.50 1.39 -7.82; Si 3.69 -1.88 7.31; Si -6.24 3.59 -4.77; Si 3.19 -1.89 -7.86; Co 1.34 -0.77 -8.64; N -0.07 -1.08 8.79; Si 1.51 -0.38 8.77; N 1.31 1.33 8.76; Co -0.61 2.42 -8.64; Si -0.27 2.01 8.78; Co -2.46 -0.78 -8.64; Si -0.58 0.24 -9.41; Si 2.69 2.36 8.78; N -3.44 1.35 8.80; N 3.67 -2.79 8.79; Co -4.39 2.51 -8.60; Si -2.48 3.55 -9.31; Si -4.31 0.34 -9.40; Si -0.88 -1.52 10.26; N -1.07 1.59 10.25; N 2.28 -0.85 10.24; Si -2.64 0.87 10.27; Si 1.48 -0.82 -10.91; Si 3.68 -1.84 10.26; Si -0.65 2.28 -10.91; Si -2.45 -0.82 -11.00; N 5.07 -0.83 10.27; Co -0.46 0.02 -11.76; N -0.09 -1.06 11.74; Si 1.46 -0.34 11.70; N 1.31 1.35 11.70; Si -6.28 3.57 -9.41; Si -0.24 2.06 11.70; Si -4.42 2.58 -10.91; Si 1.31 1.35 -12.16; N -3.42 1.34 11.74; Co -2.45 3.52 -11.58; Co -4.18 0.49 -11.76; N 6.47 -3.23 10.24; N 3.68 -2.75 11.74; Si -0.67 -2.08 -12.52; Si -2.25 1.35 -12.52; Si 3.09 -1.74 -12.52; N -1.03 1.63 13.14; N 2.23 -0.82 13.14; Si -0.80 -1.59 13.25; Si -2.61 0.99 13.25; Si 3.58 -1.87 13.25; Co -6.48 3.54 -11.76; Si 6.45 -4.18 11.70; N 5.06 -0.82 13.25; N 6.48 -3.28 13.14"}, "notes_on_the_results": {"doubts": ["This cell is only 7.5 Å wide, so its energies depend on the coverage. "]}, "run_times": ["relaxations with the learned potential PET-MAD, which propose the guest's sites, 3 runs (96 to 116 atoms): 141 to 365 s each on 16 vCPUs (AMD EPYC, Intel Xeon).", "r²SCAN relaxation, 27 runs (96 to 116 atoms): 70 to 805 s each on 8 vCPUs (AMD EPYC, Intel Xeon).", "r²SCAN single point, with a search for lower electronic states, in the DFT code, 5 runs (96 to 116 atoms): 477 to 1,847 s each on 8 vCPUs (AMD EPYC, Intel Xeon).", "PBEsol stresses of the perfect crystal, for its lattice, in the DFT code (3 atoms): 6 s on 16 vCPUs (AMD EPYC).", "PBEsol single point, with a search for lower electronic states, in the DFT code, 3 runs (96 to 116 atoms): 275 to 503 s each on 8 vCPUs (AMD EPYC, Intel Xeon).", "RPBE stresses of the perfect crystal, for its lattice, in the DFT code (3 atoms): 6 s on 16 vCPUs (AMD EPYC).", "RPBE single point, with a search for lower electronic states, in the DFT code, 3 runs (96 to 116 atoms): 225 to 455 s each on 8 vCPUs (AMD EPYC, Intel Xeon).", "r²SCAN single point, with a search for lower electronic states, in the DFT code, in which at least one calculation stopped for want of memory, 2 runs (116 atoms): 1,514 to 1,560 s each on 8 vCPUs (Intel Xeon).", "r²SCAN single point, with a search for lower electronic states, in the DFT code (116 atoms): 548 s on 16 vCPUs (AMD EPYC).", "r²SCAN single point, with a search for lower electronic states, in the DFT code, 3 runs (116 atoms): 33 to 66 s each on one H100.", "PBEsol single point, with a search for lower electronic states, in the DFT code, 3 runs (116 atoms): 20 to 28 s each on one H100.", "RPBE single point, with a search for lower electronic states, in the DFT code, 3 runs (116 atoms): 21 to 30 s each on one H100.", "r²SCAN single point, with a search for lower electronic states, in the DFT code (116 atoms): 40 s on one H200.", "PBEsol single point, with a search for lower electronic states, in the DFT code (116 atoms): 23 s on one H200.", "RPBE single point, with a search for lower electronic states, in the DFT code (116 atoms): 22 s on one H200."]}